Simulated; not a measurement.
{"material": "amorphous Si₀.₇Ta₀.₃O₂.₁₅ on GaN", "family": "amorphous insulators on GaN and silicon carbide", "design": {"channel": "GaN", "host": "Si", "guest": "Ta", "share": 0.3, "nitrogen": 0}, "what": "one periodic stack of amorphous Si₀.₇Ta₀.₃O₂.₁₅ and GaN(0001), with two interfaces", "formula": "Ga120Ta12H18N120O95Si28", "method": "Quenched from the melt with the learned potential PET-MAD, and partly relaxed in r²SCAN with the channel's inner planes held. The barriers use this stack's line-up, HSE06 edges for the channel, and dielectric-dependent PBE0 edges for the vibrating glass. The channel is two mirrored halves, whose backs are capped with hydrogen and face each other across a gap.", "check_against_measurements": {"summary": "Barriers for holes were compared with 18 photoemission values from three groups, mostly of simple oxides on GaN. A change of insulator within one group's values was 0.63 eV off, against 1.03 eV for predicting no change, but among the metal oxides alone it was hardly better than predicting no change. Barriers for electrons failed the same check (1.6 eV off, no better than no change), and oxynitrides, the interface's own dipole and the other properties are unchecked.", "properties": {"barrier for holes": {"bar": "missed, with an error in a change of 0.63 eV, where 0.5 was allowed and predicting no change gives 1.03", "least_change_taken_as_resolved": "0.65 eV"}}, "failed": {"barrier for electrons": "an error in a change of 1.63 eV, against a bar of 0.50 and 1.60 for predicting no change"}}, "known_limit": "Against 12 measured cases on GaN and SiC, ten of this method's conduction edges were within about 0.8 eV, as often high as low. MgO's was about 3 eV too low, and that of an oxide of Al and Ti 1.5 eV too high. So a change in the barrier for electrons between insulators was no better than predicting none.", "caveats": ["By our own rule, a cell is partly crystallised if its cations' strongest Bragg peak is over half a perfect crystal's. Glassy ones have 0.15 to 0.4 of it, and some lie between.", "The hybrid's gaps of these glasses can miss those of real films by about 2 eV either way. Silica's is 9.9 eV against a measured 8.9 (Afanas'ev and Stesmans, 2000), and MgO's barriers on GaN are 2.3 eV for holes and 0.1 for electrons, against a measured 1.2 and 2.8 (Supardan and colleagues, 2019)."], "against_photoemission": "This very pair wasn't compared. In the check's SiO₂ on GaN, the barrier for holes is within 0.1 eV of the median of 2 series of measurements (whose values span 1.2 eV). This design may miss by another amount.", "quench_ps": 13.8, "partly_crystallised": false, "strongest_bragg_peak_of_the_cations": 0.187, "barriers_ev": {"electrons": 2.599, "holes": 2.283}, "r2scan_gap_at_one_k_point_ev": 2.371, "largest_force_left_ev_angstrom": 0.122, "structure_from_learned_potential": {"lattice_angstrom": [[9.567, 5.524, 0.0], [-9.567, 5.524, 0.0], [0.0, 0.0, 49.687]], "sites_fractional": [["Ga", 0.9957, 0.5001, 0.5659], ["Ga", 0.1668, 0.8333, 0.5649], ["Ga", 0.0077, 0.001, 0.5632], ["Ga", 0.1742, 0.3354, 0.5638], ["Ga", 0.3257, 0.663, 0.5648], ["Ga", 0.338, 0.1658, 0.5634], ["Ga", 0.5005, 0.5054, 0.562], ["Ga", 0.6648, 0.8325, 0.5658], ["Ga", 0.5029, 0.9999, 0.566], ["Ga", 0.6653, 0.3356, 0.5626], ["Ga", 0.8333, 0.6684, 0.5633], ["Ga", 0.8405, 0.1661, 0.5665], ["N", 0.1602, 0.6651, 0.5517], ["N", 0.3361, 0.9973, 0.5517], ["N", 0.1725, 0.1693, 0.5508], ["N", 0.3311, 0.5018, 0.5503], ["N", 0.4957, 0.8295, 0.5523], ["N", 0.5005, 0.3367, 0.5506], ["N", 0.6687, 0.6711, 0.5512], ["N", 0.8363, 0.9991, 0.5524], ["N", 0.6731, 0.1696, 0.5533], ["N", 0.831, 0.4999, 0.5505], ["N", 0.0012, 0.8334, 0.5512], ["N", 0.0043, 0.3352, 0.5533], ["Ga", 0.1655, 0.6663, 0.5127], ["Ga", 0.3338, 0.9989, 0.5126], ["Ga", 0.1677, 0.1673, 0.5119], ["Ga", 0.3325, 0.5004, 0.5117], ["Ga", 0.4991, 0.8324, 0.513], ["Ga", 0.5, 0.3338, 0.5117], ["Ga", 0.6674, 0.6681, 0.5122], ["Ga", 0.8333, 0.9996, 0.5129], ["Ga", 0.6677, 0.1666, 0.513], ["Ga", 0.8334, 0.5001, 0.512], ["Ga", 0.0005, 0.8331, 0.5122], ["Ga", 0.0004, 0.3339, 0.5132], ["N", 0.0, 0.5, 0.4995], ["N", 0.1667, 0.8333, 0.4995], ["N", 0.0, 0.0, 0.4995], ["N", 0.1667, 0.3333, 0.4995], ["N", 0.3333, 0.6667, 0.4995], ["N", 0.3333, 0.1667, 0.4995], ["N", 0.5, 0.5, 0.4995], ["N", 0.6667, 0.8333, 0.4995], ["N", 0.5, 0.0, 0.4995], ["N", 0.6667, 0.3333, 0.4995], ["N", 0.8333, 0.6667, 0.4995], ["N", 0.8333, 0.1667, 0.4995], ["Ga", 0.0, 0.5, 0.4601], ["Ga", 0.1667, 0.8333, 0.4601], ["Ga", 0.0, 0.0, 0.4601], ["Ga", 0.1667, 0.3333, 0.4601], ["Ga", 0.3333, 0.6667, 0.4601], ["Ga", 0.3333, 0.1667, 0.4601], ["Ga", 0.5, 0.5, 0.4601], ["Ga", 0.6667, 0.8333, 0.4601], ["Ga", 0.5, 0.0, 0.4601], ["Ga", 0.6667, 0.3333, 0.4601], ["Ga", 0.8333, 0.6667, 0.4601], ["Ga", 0.8333, 0.1667, 0.4601], ["N", 0.1667, 0.6667, 0.4473], ["N", 0.3333, 1.0, 0.4473], ["N", 0.1667, 0.1667, 0.4473], ["N", 0.3333, 0.5, 0.4473], ["N", 0.5, 0.8333, 0.4473], ["N", 0.5, 0.3333, 0.4473], ["N", 0.6667, 0.6667, 0.4473], ["N", 0.8333, 1.0, 0.4473], ["N", 0.6667, 0.1667, 0.4473], ["N", 0.8333, 0.5, 0.4473], ["N", 0.0, 0.8333, 0.4473], ["N", 1.0, 0.3333, 0.4473], ["Ga", 0.1667, 0.6667, 0.4079], ["Ga", 0.3333, 1.0, 0.4079], ["Ga", 0.1667, 0.1667, 0.4079], ["Ga", 0.3333, 0.5, 0.4079], ["Ga", 0.5, 0.8333, 0.4079], ["Ga", 0.5, 0.3333, 0.4079], ["Ga", 0.6667, 0.6667, 0.4079], ["Ga", 0.8333, 1.0, 0.4079], ["Ga", 0.6667, 0.1667, 0.4079], ["Ga", 0.8333, 0.5, 0.4079], ["Ga", 0.0, 0.8333, 0.4079], ["Ga", 1.0, 0.3333, 0.4079], ["N", 0.0, 0.5, 0.395], ["N", 0.1667, 0.8333, 0.395], ["N", 0.0, 0.0, 0.395], ["N", 0.1667, 0.3333, 0.395], ["N", 0.3333, 0.6667, 0.395], ["N", 0.3333, 0.1667, 0.395], ["N", 0.5, 0.5, 0.395], ["N", 0.6667, 0.8333, 0.395], ["N", 0.5, 0.0, 0.395], ["N", 0.6667, 0.3333, 0.395], ["N", 0.8333, 0.6667, 0.395], ["N", 0.8333, 0.1667, 0.395], ["Ga", 0.0, 0.5, 0.3556], ["Ga", 0.1667, 0.8333, 0.3556], ["Ga", 0.0, 0.0, 0.3556], ["Ga", 0.1667, 0.3333, 0.3556], ["Ga", 0.3333, 0.6667, 0.3556], ["Ga", 0.3333, 0.1667, 0.3556], ["Ga", 0.5, 0.5, 0.3556], ["Ga", 0.6667, 0.8333, 0.3556], ["Ga", 0.5, 0.0, 0.3556], ["Ga", 0.6667, 0.3333, 0.3556], ["Ga", 0.8333, 0.6667, 0.3556], ["Ga", 0.8333, 0.1667, 0.3556], ["N", 0.1667, 0.6667, 0.3427], ["N", 0.3333, 1.0, 0.3427], ["N", 0.1667, 0.1667, 0.3427], ["N", 0.3333, 0.5, 0.3427], ["N", 0.5, 0.8333, 0.3427], ["N", 0.5, 0.3333, 0.3427], ["N", 0.6667, 0.6667, 0.3427], ["N", 0.8333, 1.0, 0.3427], ["N", 0.6667, 0.1667, 0.3427], ["N", 0.8333, 0.5, 0.3427], ["N", 0.0, 0.8333, 0.3427], ["N", 1.0, 0.3333, 0.3427], ["H", 0.3333, 1.0, 0.3222], ["H", 0.1667, 0.1667, 0.3222], ["H", 0.3333, 0.5, 0.3222], ["H", 0.5, 0.8333, 0.3222], ["H", 0.6667, 0.6667, 0.3222], ["H", 0.6667, 0.1667, 0.3222], ["H", 0.8333, 0.5, 0.3222], ["H", 0.0, 0.8333, 0.3222], ["H", 1.0, 0.3333, 0.3222], ["Ga", 0.9984, 0.5044, 0.9986], ["Ga", 0.1576, 0.8305, 0.9993], ["Ga", 0.9989, 0.0089, 0.9973], ["Ga", 0.1673, 0.3379, 0.0007], ["Ga", 0.3345, 0.6688, 0.0071], ["Ga", 0.3388, 0.1746, 0.0013], ["Ga", 0.5034, 0.5021, 0.0016], ["Ga", 0.6711, 0.8354, 0.9967], ["Ga", 0.5021, 0.001, 0.0052], ["Ga", 0.669, 0.3441, 0.9993], ["Ga", 0.8358, 0.6845, 0.0002], ["Ga", 0.8307, 0.1716, 0.9972], ["N", 0.1665, 0.6672, 0.0132], ["N", 0.3307, 0.9976, 0.0116], ["N", 0.1691, 0.1711, 0.0128], ["N", 0.3356, 0.5028, 0.0136], ["N", 0.5006, 0.835, 0.0147], ["N", 0.5043, 0.338, 0.0149], ["N", 0.6641, 0.6726, 0.0141], ["N", 0.8305, 0.0056, 0.0112], ["N", 0.6649, 0.1726, 0.0124], ["N", 0.8373, 0.5134, 0.0123], ["N", 0.0037, 0.8474, 0.0135], ["N", 0.9979, 0.3352, 0.0124], ["Ga", 0.1645, 0.6661, 0.0528], ["Ga", 0.3316, 0.9993, 0.0523], ["Ga", 0.1659, 0.1661, 0.0519], ["Ga", 0.3337, 0.4984, 0.0532], ["Ga", 0.5023, 0.8339, 0.0537], ["Ga", 0.5013, 0.3341, 0.053], ["Ga", 0.6668, 0.6681, 0.0524], ["Ga", 0.8332, 0.0007, 0.0508], ["Ga", 0.6687, 0.1694, 0.0523], ["Ga", 0.834, 0.5024, 0.0516], ["Ga", 0.0, 0.8358, 0.0521], ["Ga", 0.9992, 0.333, 0.0516], ["N", 0.0, 0.5, 0.0652], ["N", 0.1667, 0.8333, 0.0652], ["N", 0.0, 0.0, 0.0652], ["N", 0.1667, 0.3333, 0.0652], ["N", 0.3333, 0.6667, 0.0652], ["N", 0.3333, 0.1667, 0.0652], ["N", 0.5, 0.5, 0.0652], ["N", 0.6667, 0.8333, 0.0652], ["N", 0.5, 0.0, 0.0652], ["N", 0.6667, 0.3333, 0.0652], ["N", 0.8333, 0.6667, 0.0652], ["N", 0.8333, 0.1667, 0.0652], ["Ga", 0.0, 0.5, 0.1045], ["Ga", 0.1667, 0.8333, 0.1045], ["Ga", 0.0, 0.0, 0.1045], ["Ga", 0.1667, 0.3333, 0.1045], ["Ga", 0.3333, 0.6667, 0.1045], ["Ga", 0.3333, 0.1667, 0.1045], ["Ga", 0.5, 0.5, 0.1045], ["Ga", 0.6667, 0.8333, 0.1045], ["Ga", 0.5, 0.0, 0.1045], ["Ga", 0.6667, 0.3333, 0.1045], ["Ga", 0.8333, 0.6667, 0.1045], ["Ga", 0.8333, 0.1667, 0.1045], ["N", 0.1667, 0.6667, 0.1174], ["N", 0.3333, 1.0, 0.1174], ["N", 0.1667, 0.1667, 0.1174], ["N", 0.3333, 0.5, 0.1174], ["N", 0.5, 0.8333, 0.1174], ["N", 0.5, 0.3333, 0.1174], ["N", 0.6667, 0.6667, 0.1174], ["N", 0.8333, 1.0, 0.1174], ["N", 0.6667, 0.1667, 0.1174], ["N", 0.8333, 0.5, 0.1174], ["N", 0.0, 0.8333, 0.1174], ["N", 1.0, 0.3333, 0.1174], ["Ga", 0.1667, 0.6667, 0.1568], ["Ga", 0.3333, 1.0, 0.1568], ["Ga", 0.1667, 0.1667, 0.1568], ["Ga", 0.3333, 0.5, 0.1568], ["Ga", 0.5, 0.8333, 0.1568], ["Ga", 0.5, 0.3333, 0.1568], ["Ga", 0.6667, 0.6667, 0.1568], ["Ga", 0.8333, 1.0, 0.1568], ["Ga", 0.6667, 0.1667, 0.1568], ["Ga", 0.8333, 0.5, 0.1568], ["Ga", 0.0, 0.8333, 0.1568], ["Ga", 1.0, 0.3333, 0.1568], ["N", 0.0, 0.5, 0.1697], ["N", 0.1667, 0.8333, 0.1697], ["N", 0.0, 0.0, 0.1697], ["N", 0.1667, 0.3333, 0.1697], ["N", 0.3333, 0.6667, 0.1697], ["N", 0.3333, 0.1667, 0.1697], ["N", 0.5, 0.5, 0.1697], ["N", 0.6667, 0.8333, 0.1697], ["N", 0.5, 0.0, 0.1697], ["N", 0.6667, 0.3333, 0.1697], ["N", 0.8333, 0.6667, 0.1697], ["N", 0.8333, 0.1667, 0.1697], ["Ga", 0.0, 0.5, 0.2091], ["Ga", 0.1667, 0.8333, 0.2091], ["Ga", 0.0, 0.0, 0.2091], ["Ga", 0.1667, 0.3333, 0.2091], ["Ga", 0.3333, 0.6667, 0.2091], ["Ga", 0.3333, 0.1667, 0.2091], ["Ga", 0.5, 0.5, 0.2091], ["Ga", 0.6667, 0.8333, 0.2091], ["Ga", 0.5, 0.0, 0.2091], ["Ga", 0.6667, 0.3333, 0.2091], ["Ga", 0.8333, 0.6667, 0.2091], ["Ga", 0.8333, 0.1667, 0.2091], ["N", 0.1667, 0.6667, 0.222], ["N", 0.3333, 1.0, 0.222], ["N", 0.1667, 0.1667, 0.222], ["N", 0.3333, 0.5, 0.222], ["N", 0.5, 0.8333, 0.222], ["N", 0.5, 0.3333, 0.222], ["N", 0.6667, 0.6667, 0.222], ["N", 0.8333, 1.0, 0.222], ["N", 0.6667, 0.1667, 0.222], ["N", 0.8333, 0.5, 0.222], ["N", 0.0, 0.8333, 0.222], ["N", 1.0, 0.3333, 0.222], ["H", 0.3333, 1.0, 0.2425], ["H", 0.1667, 0.1667, 0.2425], ["H", 0.3333, 0.5, 0.2425], ["H", 0.5, 0.8333, 0.2425], ["H", 0.6667, 0.6667, 0.2425], ["H", 0.6667, 0.1667, 0.2425], ["H", 0.8333, 0.5, 0.2425], ["H", 0.0, 0.8333, 0.2425], ["H", 1.0, 0.3333, 0.2425], ["O", 0.4182, 0.0736, 0.9261], ["O", 0.2919, 0.4775, 0.6985], ["O", 0.377, 0.6716, 0.7381], ["O", 0.8636, 0.3439, 0.7262], ["Si", 0.5687, 0.5383, 0.8635], ["O", 0.4268, 0.1837, 0.6906], ["Ta", 0.0388, 0.1528, 0.6224], ["O", 0.9853, 0.4696, 0.9629], ["O", 0.7427, 0.3357, 0.9114], ["O", 0.0295, 0.2827, 0.701], ["Si", 0.7183, 0.6535, 0.8136], ["O", 0.9766, 0.4642, 0.8159], ["O", 0.5191, 0.0837, 0.8363], ["O", 0.6836, 0.9938, 0.6453], ["Si", 0.3781, 0.9271, 0.9108], ["Ta", 0.1124, 0.2316, 0.9387], ["Si", 0.8625, 0.9936, 0.7553], ["O", 0.3037, 0.1262, 0.8512], ["Si", 0.6162, 0.4613, 0.9475], ["O", 0.2555, 0.6167, 0.5993], ["O", 0.0201, 0.4886, 0.9109], ["O", 0.7965, 0.1958, 0.9621], ["Si", 0.9524, 0.5718, 0.7967], ["O", 0.1841, 0.668, 0.8409], ["O", 0.5263, 0.362, 0.9222], ["Si", 0.5025, 0.2698, 0.6195], ["O", 0.5706, 0.0681, 0.7849], ["Si", 0.3785, 0.578, 0.9052], ["O", 0.74, 0.6008, 0.9326], ["O", 0.0365, 0.7583, 0.6529], ["O", 0.3899, 0.8484, 0.8119], ["O", 0.5327, 0.5133, 0.9659], ["Si", 0.1366, 0.49, 0.8927], ["O", 0.9094, 0.5144, 0.7664], ["O", 0.1615, 0.8424, 0.6018], ["O", 0.9743, 0.8266, 0.927], ["O", 0.2194, 0.8172, 0.9217], ["O", 0.5957, 0.8705, 0.9662], ["O", 0.2304, 0.4211, 0.9083], ["O", 0.0676, 0.7333, 0.9682], ["O", 0.9263, 0.4677, 0.6005], ["Si", 0.8727, 0.2152, 0.7129], ["Ta", 0.1567, 0.056, 0.8238], ["O", 0.5695, 0.5517, 0.7989], ["O", 0.1093, 0.7128, 0.7941], ["Ta", 0.8774, 0.3438, 0.9367], ["O", 0.4374, 0.7931, 0.6341], ["O", 0.0558, 0.7445, 0.7375], ["O", 0.5286, 0.2119, 0.8797], ["O", 0.6838, 0.9761, 0.8211], ["Si", 0.224, 0.7883, 0.8187], ["O", 0.2349, 0.1755, 0.9228], ["Si", 0.4233, 0.0891, 0.8607], ["O", 0.7865, 0.814, 0.8039], ["O", 0.0102, 0.0034, 0.6455], ["O", 0.8592, 0.5671, 0.6988], ["O", 0.6113, 0.8603, 0.6929], ["Si", 0.5841, 0.9098, 0.6196], ["Ta", 0.1157, 0.9152, 0.6313], ["O", 0.1102, 0.2825, 0.6508], ["O", 0.075, 0.0269, 0.5991], ["O", 0.549, 0.0093, 0.6013], ["O", 0.686, 0.6634, 0.8453], ["O", 0.1995, 0.9829, 0.9565], ["Si", 0.8144, 0.5082, 0.612], ["Si", 0.6357, 0.9971, 0.6759], ["Si", 0.5742, 0.8208, 0.9354], ["Si", 0.4343, 0.0964, 0.6657], ["O", 0.5444, 0.2002, 0.6434], ["O", 0.3968, 0.2233, 0.9668], ["Si", 0.5444, 0.992, 0.8141], ["O", 0.8212, 0.792, 0.9711], ["O", 0.3118, 0.9407, 0.7638], ["O", 0.1983, 0.3691, 0.9642], ["O", 0.2112, 0.3156, 0.6024], ["O", 0.4275, 0.3469, 0.6345], ["Si", 0.1088, 0.8303, 0.9417], ["O", 0.6563, 0.4734, 0.877], ["O", 0.2304, 0.4816, 0.8179], ["O", 0.7044, 0.8596, 0.7545], ["O", 0.9654, 0.2404, 0.9218], ["O", 0.1803, 0.8966, 0.8306], ["Si", 0.3918, 0.1879, 0.7218], ["Si", 0.3628, 0.4297, 0.6188], ["Si", 0.4775, 0.0342, 0.7577], ["O", 0.3966, 0.332, 0.7271], ["O", 0.4765, 0.5264, 0.5974], ["O", 0.2874, 0.6385, 0.89], ["Si", 0.323, 0.1247, 0.9415], ["O", 0.0166, 0.0882, 0.963], ["Ta", 0.136, 0.4242, 0.6758], ["O", 0.902, 0.1566, 0.6021], ["O", 0.9708, 0.9431, 0.7469], ["O", 0.5079, 0.9001, 0.9178], ["O", 0.2329, 0.0588, 0.7269], ["Ta", 0.5605, 0.8054, 0.7291], ["O", 0.695, 0.3897, 0.9633], ["O", 0.8883, 0.0635, 0.785], ["O", 0.8603, 0.1029, 0.7345], ["O", 0.8331, 0.6513, 0.5999], ["O", 0.8344, 0.6046, 0.8088], ["O", 0.0814, 0.4225, 0.8629], ["O", 0.7226, 0.8325, 0.9252], ["O", 0.1254, 0.9901, 0.7886], ["O", 0.4991, 0.1735, 0.7421], ["Ta", 0.9551, 0.5448, 0.7283], ["O", 0.2823, 0.0163, 0.6503], ["Ta", 0.9658, 0.5703, 0.6678], ["O", 0.4479, 0.6572, 0.9329], ["Si", 0.2984, 0.6453, 0.6305], ["O", 0.3931, 0.1663, 0.598], ["O", 0.949, 0.3957, 0.664], ["O", 0.9713, 0.0281, 0.8314], ["Si", 0.1145, 0.5036, 0.8343], ["O", 0.3301, 0.5195, 0.6407], ["O", 0.7529, 0.137, 0.6904], ["O", 0.5031, 0.5889, 0.8871], ["O", 0.4861, 0.9923, 0.6758], ["O", 0.4385, 0.4424, 0.8437], ["Si", 0.6164, 0.346, 0.8977], ["Si", 0.8144, 0.7665, 0.9383], ["O", 0.6586, 0.8428, 0.6021], ["Ta", 0.1333, 0.9221, 0.7532], ["O", 0.6527, 0.3731, 0.6022], ["Si", 0.8267, 0.9713, 0.8122], ["O", 0.0893, 0.563, 0.7021], ["O", 0.3402, 0.4528, 0.7694], ["O", 0.1745, 0.6086, 0.6528], ["O", 0.3668, 0.9472, 0.8787], ["O", 0.5712, 0.6272, 0.7249], ["Ta", 0.367, 0.4359, 0.8073], ["O", 0.8094, 0.51, 0.6443], ["Ta", 0.3885, 0.4983, 0.7321], ["O", 0.2631, 0.241, 0.8085], ["O", 0.529, 0.9558, 0.7372]]}, "structure_after_r2scan": {"lattice_angstrom": [[9.567, 5.524, 0.0], [-9.567, 5.524, 0.0], [0.0, 0.0, 49.687]], "sites_fractional": [["Ga", 0.9959, 0.4983, 0.5659], ["Ga", 0.1665, 0.8321, 0.5648], ["Ga", 0.0071, 0.9994, 0.563], ["Ga", 0.1739, 0.3335, 0.5639], ["Ga", 0.3246, 0.6606, 0.5649], ["Ga", 0.3376, 0.164, 0.5633], ["Ga", 0.5, 0.5038, 0.5623], ["Ga", 0.6642, 0.8306, 0.5653], ["Ga", 0.5014, 0.9972, 0.5662], ["Ga", 0.6646, 0.3338, 0.5624], ["Ga", 0.8329, 0.6667, 0.5632], ["Ga", 0.8396, 0.1641, 0.5666], ["N", 0.1601, 0.6638, 0.5518], ["N", 0.3357, 0.9958, 0.5516], ["N", 0.1723, 0.168, 0.5508], ["N", 0.3308, 0.5, 0.5505], ["N", 0.4947, 0.8275, 0.5522], ["N", 0.5002, 0.3355, 0.5506], ["N", 0.668, 0.6688, 0.5512], ["N", 0.8359, 0.9978, 0.5524], ["N", 0.6718, 0.1674, 0.5535], ["N", 0.8309, 0.4981, 0.5505], ["N", 0.0008, 0.8317, 0.5512], ["N", 0.004, 0.3333, 0.5534], ["Ga", 0.1656, 0.6663, 0.5128], ["Ga", 0.3338, 0.9987, 0.5126], ["Ga", 0.1678, 0.1673, 0.5119], ["Ga", 0.3325, 0.5003, 0.5118], ["Ga", 0.4988, 0.8321, 0.513], ["Ga", 0.4999, 0.3338, 0.5117], ["Ga", 0.6672, 0.6677, 0.5122], ["Ga", 0.8333, 0.9995, 0.5128], ["Ga", 0.6675, 0.1662, 0.5131], ["Ga", 0.8335, 0.5001, 0.5119], ["Ga", 0.0004, 0.833, 0.5121], ["Ga", 0.0005, 0.3337, 0.5132], ["N", 0.0, 0.5, 0.4995], ["N", 0.1667, 0.8333, 0.4995], ["N", 0.0, 0.0, 0.4995], ["N", 0.1667, 0.3333, 0.4995], ["N", 0.3333, 0.6667, 0.4995], ["N", 0.3333, 0.1667, 0.4995], ["N", 0.5, 0.5, 0.4995], ["N", 0.6667, 0.8333, 0.4995], ["N", 0.5, 0.0, 0.4995], ["N", 0.6667, 0.3333, 0.4995], ["N", 0.8333, 0.6667, 0.4995], ["N", 0.8333, 0.1667, 0.4995], ["Ga", 0.0, 0.5, 0.4601], ["Ga", 0.1667, 0.8333, 0.4601], ["Ga", 0.0, 0.0, 0.4601], ["Ga", 0.1667, 0.3333, 0.4601], ["Ga", 0.3333, 0.6667, 0.4601], ["Ga", 0.3333, 0.1667, 0.4601], ["Ga", 0.5, 0.5, 0.4601], ["Ga", 0.6667, 0.8333, 0.4601], ["Ga", 0.5, 0.0, 0.4601], ["Ga", 0.6667, 0.3333, 0.4601], ["Ga", 0.8333, 0.6667, 0.4601], ["Ga", 0.8333, 0.1667, 0.4601], ["N", 0.1667, 0.6667, 0.4473], ["N", 0.3333, 1.0, 0.4473], ["N", 0.1667, 0.1667, 0.4473], ["N", 0.3333, 0.5, 0.4473], ["N", 0.5, 0.8333, 0.4473], ["N", 0.5, 0.3333, 0.4473], ["N", 0.6667, 0.6667, 0.4473], ["N", 0.8333, 1.0, 0.4473], ["N", 0.6667, 0.1667, 0.4473], ["N", 0.8333, 0.5, 0.4473], ["N", 0.0, 0.8333, 0.4473], ["N", 1.0, 0.3333, 0.4473], ["Ga", 0.1667, 0.6667, 0.4079], ["Ga", 0.3333, 1.0, 0.4079], ["Ga", 0.1667, 0.1667, 0.4079], ["Ga", 0.3333, 0.5, 0.4079], ["Ga", 0.5, 0.8333, 0.4079], ["Ga", 0.5, 0.3333, 0.4079], ["Ga", 0.6667, 0.6667, 0.4079], ["Ga", 0.8333, 1.0, 0.4079], ["Ga", 0.6667, 0.1667, 0.4079], ["Ga", 0.8333, 0.5, 0.4079], ["Ga", 0.0, 0.8333, 0.4079], ["Ga", 1.0, 0.3333, 0.4079], ["N", 0.0, 0.5, 0.395], ["N", 0.1667, 0.8333, 0.395], ["N", 0.0, 0.0, 0.395], ["N", 0.1667, 0.3333, 0.395], ["N", 0.3333, 0.6667, 0.395], ["N", 0.3333, 0.1667, 0.395], ["N", 0.5, 0.5, 0.395], ["N", 0.6667, 0.8333, 0.395], ["N", 0.5, 0.0, 0.395], ["N", 0.6667, 0.3333, 0.395], ["N", 0.8333, 0.6667, 0.395], ["N", 0.8333, 0.1667, 0.395], ["Ga", 0.0, 0.5, 0.3556], ["Ga", 0.1667, 0.8333, 0.3556], ["Ga", 0.0, 0.0, 0.3556], ["Ga", 0.1667, 0.3333, 0.3556], ["Ga", 0.3333, 0.6667, 0.3556], ["Ga", 0.3333, 0.1667, 0.3556], ["Ga", 0.5, 0.5, 0.3556], ["Ga", 0.6667, 0.8333, 0.3556], ["Ga", 0.5, 0.0, 0.3556], ["Ga", 0.6667, 0.3333, 0.3556], ["Ga", 0.8333, 0.6667, 0.3556], ["Ga", 0.8333, 0.1667, 0.3556], ["N", 0.1667, 0.6667, 0.3427], ["N", 0.3333, 1.0, 0.3427], ["N", 0.1667, 0.1667, 0.3427], ["N", 0.3333, 0.5, 0.3427], ["N", 0.5, 0.8333, 0.3427], ["N", 0.5, 0.3333, 0.3427], ["N", 0.6667, 0.6667, 0.3427], ["N", 0.8333, 1.0, 0.3427], ["N", 0.6667, 0.1667, 0.3427], ["N", 0.8333, 0.5, 0.3427], ["N", 0.0, 0.8333, 0.3427], ["N", 1.0, 0.3333, 0.3427], ["H", 0.3333, 1.0, 0.3222], ["H", 0.1667, 0.1667, 0.3222], ["H", 0.3333, 0.5, 0.3222], ["H", 0.5, 0.8333, 0.3222], ["H", 0.6667, 0.6667, 0.3222], ["H", 0.6667, 0.1667, 0.3222], ["H", 0.8333, 0.5, 0.3222], ["H", 0.0, 0.8333, 0.3222], ["H", 1.0, 0.3333, 0.3222], ["Ga", 0.998, 0.5052, 0.9965], ["Ga", 0.155, 0.8279, 0.9986], ["Ga", 0.9989, 0.0051, 0.9986], ["Ga", 0.1666, 0.3356, 0.0001], ["Ga", 0.3394, 0.6706, 0.0056], ["Ga", 0.3368, 0.1703, 0.0019], ["Ga", 0.5035, 0.4981, 0.0009], ["Ga", 0.6669, 0.8277, 0.9971], ["Ga", 0.5007, 0.0018, 0.0062], ["Ga", 0.6677, 0.3391, 0.9997], ["Ga", 0.8351, 0.6781, 0.9997], ["Ga", 0.8304, 0.1678, 0.998], ["N", 0.1689, 0.6658, 0.0123], ["N", 0.3282, 0.9941, 0.0125], ["N", 0.1685, 0.1697, 0.013], ["N", 0.3361, 0.5015, 0.0127], ["N", 0.5032, 0.8373, 0.0148], ["N", 0.5026, 0.3336, 0.0149], ["N", 0.663, 0.667, 0.0141], ["N", 0.8283, 0.9994, 0.0112], ["N", 0.6662, 0.1711, 0.013], ["N", 0.8363, 0.5088, 0.012], ["N", 0.0018, 0.8429, 0.0134], ["N", 0.9984, 0.3341, 0.012], ["Ga", 0.1649, 0.6658, 0.0521], ["Ga", 0.3308, 0.9986, 0.0525], ["Ga", 0.1659, 0.1665, 0.052], ["Ga", 0.3338, 0.4984, 0.0526], ["Ga", 0.502, 0.8337, 0.0537], ["Ga", 0.5012, 0.3339, 0.0529], ["Ga", 0.6665, 0.6672, 0.0523], ["Ga", 0.8323, 0.9996, 0.0509], ["Ga", 0.6688, 0.1694, 0.0526], ["Ga", 0.8343, 0.502, 0.0513], ["Ga", 0.9997, 0.835, 0.0521], ["Ga", 0.9995, 0.3335, 0.0512], ["N", 0.0, 0.5, 0.0652], ["N", 0.1667, 0.8333, 0.0652], ["N", 0.0, 0.0, 0.0652], ["N", 0.1667, 0.3333, 0.0652], ["N", 0.3333, 0.6667, 0.0652], ["N", 0.3333, 0.1667, 0.0652], ["N", 0.5, 0.5, 0.0652], ["N", 0.6667, 0.8333, 0.0652], ["N", 0.5, 0.0, 0.0652], ["N", 0.6667, 0.3333, 0.0652], ["N", 0.8333, 0.6667, 0.0652], ["N", 0.8333, 0.1667, 0.0652], ["Ga", 0.0, 0.5, 0.1045], ["Ga", 0.1667, 0.8333, 0.1045], ["Ga", 0.0, 0.0, 0.1045], ["Ga", 0.1667, 0.3333, 0.1045], ["Ga", 0.3333, 0.6667, 0.1045], ["Ga", 0.3333, 0.1667, 0.1045], ["Ga", 0.5, 0.5, 0.1045], ["Ga", 0.6667, 0.8333, 0.1045], ["Ga", 0.5, 0.0, 0.1045], ["Ga", 0.6667, 0.3333, 0.1045], ["Ga", 0.8333, 0.6667, 0.1045], ["Ga", 0.8333, 0.1667, 0.1045], ["N", 0.1667, 0.6667, 0.1174], ["N", 0.3333, 1.0, 0.1174], ["N", 0.1667, 0.1667, 0.1174], ["N", 0.3333, 0.5, 0.1174], ["N", 0.5, 0.8333, 0.1174], ["N", 0.5, 0.3333, 0.1174], ["N", 0.6667, 0.6667, 0.1174], ["N", 0.8333, 1.0, 0.1174], ["N", 0.6667, 0.1667, 0.1174], ["N", 0.8333, 0.5, 0.1174], ["N", 0.0, 0.8333, 0.1174], ["N", 1.0, 0.3333, 0.1174], ["Ga", 0.1667, 0.6667, 0.1568], ["Ga", 0.3333, 1.0, 0.1568], ["Ga", 0.1667, 0.1667, 0.1568], ["Ga", 0.3333, 0.5, 0.1568], ["Ga", 0.5, 0.8333, 0.1568], ["Ga", 0.5, 0.3333, 0.1568], ["Ga", 0.6667, 0.6667, 0.1568], ["Ga", 0.8333, 1.0, 0.1568], ["Ga", 0.6667, 0.1667, 0.1568], ["Ga", 0.8333, 0.5, 0.1568], ["Ga", 0.0, 0.8333, 0.1568], ["Ga", 1.0, 0.3333, 0.1568], ["N", 0.0, 0.5, 0.1697], ["N", 0.1667, 0.8333, 0.1697], ["N", 0.0, 0.0, 0.1697], ["N", 0.1667, 0.3333, 0.1697], ["N", 0.3333, 0.6667, 0.1697], ["N", 0.3333, 0.1667, 0.1697], ["N", 0.5, 0.5, 0.1697], ["N", 0.6667, 0.8333, 0.1697], ["N", 0.5, 0.0, 0.1697], ["N", 0.6667, 0.3333, 0.1697], ["N", 0.8333, 0.6667, 0.1697], ["N", 0.8333, 0.1667, 0.1697], ["Ga", 0.0, 0.5, 0.2091], ["Ga", 0.1667, 0.8333, 0.2091], ["Ga", 0.0, 0.0, 0.2091], ["Ga", 0.1667, 0.3333, 0.2091], ["Ga", 0.3333, 0.6667, 0.2091], ["Ga", 0.3333, 0.1667, 0.2091], ["Ga", 0.5, 0.5, 0.2091], ["Ga", 0.6667, 0.8333, 0.2091], ["Ga", 0.5, 0.0, 0.2091], ["Ga", 0.6667, 0.3333, 0.2091], ["Ga", 0.8333, 0.6667, 0.2091], ["Ga", 0.8333, 0.1667, 0.2091], ["N", 0.1667, 0.6667, 0.222], ["N", 0.3333, 1.0, 0.222], ["N", 0.1667, 0.1667, 0.222], ["N", 0.3333, 0.5, 0.222], ["N", 0.5, 0.8333, 0.222], ["N", 0.5, 0.3333, 0.222], ["N", 0.6667, 0.6667, 0.222], ["N", 0.8333, 1.0, 0.222], ["N", 0.6667, 0.1667, 0.222], ["N", 0.8333, 0.5, 0.222], ["N", 0.0, 0.8333, 0.222], ["N", 1.0, 0.3333, 0.222], ["H", 0.3333, 1.0, 0.2425], ["H", 0.1667, 0.1667, 0.2425], ["H", 0.3333, 0.5, 0.2425], ["H", 0.5, 0.8333, 0.2425], ["H", 0.6667, 0.6667, 0.2425], ["H", 0.6667, 0.1667, 0.2425], ["H", 0.8333, 0.5, 0.2425], ["H", 0.0, 0.8333, 0.2425], ["H", 1.0, 0.3333, 0.2425], ["O", 0.4034, 0.031, 0.928], ["O", 0.2857, 0.4629, 0.6984], ["O", 0.3716, 0.6531, 0.739], ["O", 0.8465, 0.3319, 0.7229], ["Si", 0.562, 0.4963, 0.8617], ["O", 0.4408, 0.1795, 0.6904], ["Ta", 0.0339, 0.1439, 0.6221], ["O", 0.9755, 0.4409, 0.962], ["O", 0.7292, 0.2951, 0.9113], ["O", 0.0216, 0.2719, 0.7003], ["Si", 0.7133, 0.6198, 0.8122], ["O", 0.9736, 0.4336, 0.8142], ["O", 0.5005, 0.0374, 0.8379], ["O", 0.681, 0.9795, 0.6452], ["Si", 0.3589, 0.8846, 0.912], ["Ta", 0.1096, 0.2048, 0.9382], ["Si", 0.8633, 0.9878, 0.7543], ["O", 0.2835, 0.0845, 0.8523], ["Si", 0.6082, 0.4345, 0.9468], ["O", 0.2526, 0.6077, 0.5994], ["O", 0.0104, 0.4503, 0.9098], ["O", 0.7878, 0.1658, 0.9624], ["Si", 0.9518, 0.5436, 0.7952], ["O", 0.1898, 0.6354, 0.8382], ["O", 0.5179, 0.3312, 0.9219], ["Si", 0.5038, 0.2646, 0.6193], ["O", 0.5636, 0.0533, 0.7862], ["Si", 0.3678, 0.5368, 0.9025], ["O", 0.7302, 0.5732, 0.9314], ["O", 0.0398, 0.752, 0.6526], ["O", 0.3932, 0.8146, 0.8086], ["O", 0.5254, 0.4859, 0.9654], ["Si", 0.1256, 0.4524, 0.891], ["O", 0.9047, 0.4885, 0.765], ["O", 0.1629, 0.8389, 0.6018], ["O", 0.9646, 0.7984, 0.9268], ["O", 0.2021, 0.7742, 0.9241], ["O", 0.5629, 0.8088, 0.9665], ["O", 0.2189, 0.3803, 0.906], ["O", 0.0386, 0.6991, 0.9701], ["O", 0.9284, 0.4683, 0.6007], ["Si", 0.8649, 0.2042, 0.7125], ["Ta", 0.1478, 0.0178, 0.8228], ["O", 0.5651, 0.5134, 0.7976], ["O", 0.1111, 0.6777, 0.792], ["Ta", 0.8687, 0.3109, 0.9363], ["O", 0.4364, 0.7805, 0.6342], ["O", 0.0463, 0.7312, 0.7374], ["O", 0.5079, 0.1675, 0.881], ["O", 0.6796, 0.9497, 0.8205], ["Si", 0.2279, 0.7555, 0.8157], ["O", 0.223, 0.1331, 0.9233], ["Si", 0.4024, 0.0452, 0.8617], ["O", 0.7702, 0.7799, 0.8029], ["O", 0.0055, 0.9925, 0.6449], ["O", 0.8575, 0.562, 0.6978], ["O", 0.5956, 0.8393, 0.6924], ["Si", 0.5807, 0.8986, 0.6194], ["Ta", 0.1158, 0.91, 0.6313], ["O", 0.1072, 0.2695, 0.651], ["O", 0.076, 0.0238, 0.5988], ["O", 0.5429, 0.9977, 0.6017], ["O", 0.6811, 0.6227, 0.8441], ["O", 0.1887, 0.9425, 0.9588], ["Si", 0.8139, 0.5056, 0.6118], ["Si", 0.6278, 0.9785, 0.6755], ["Si", 0.5551, 0.7748, 0.9349], ["Si", 0.4368, 0.0898, 0.6649], ["O", 0.547, 0.1936, 0.6426], ["O", 0.3868, 0.1915, 0.9669], ["Si", 0.5392, 0.9634, 0.8139], ["O", 0.8106, 0.7682, 0.9699], ["O", 0.3058, 0.9325, 0.7646], ["O", 0.1923, 0.3453, 0.9633], ["O", 0.2089, 0.3082, 0.6026], ["O", 0.4261, 0.3382, 0.6346], ["Si", 0.09, 0.7915, 0.9428], ["O", 0.646, 0.4299, 0.8761], ["O", 0.2227, 0.4347, 0.8176], ["O", 0.7084, 0.8502, 0.752], ["O", 0.9559, 0.2045, 0.9224], ["O", 0.1936, 0.8704, 0.8275], ["Si", 0.3957, 0.1753, 0.7213], ["Si", 0.3598, 0.4198, 0.6188], ["Si", 0.4722, 0.0204, 0.7587], ["O", 0.3967, 0.3181, 0.7263], ["O", 0.4741, 0.5189, 0.5978], ["O", 0.2765, 0.6002, 0.8885], ["Si", 0.3099, 0.0856, 0.9429], ["O", 0.0169, 0.0643, 0.9631], ["Ta", 0.1322, 0.4134, 0.6754], ["O", 0.8986, 0.1519, 0.6021], ["O", 0.9782, 0.9501, 0.7437], ["O", 0.4871, 0.8552, 0.9183], ["O", 0.2381, 0.044, 0.7248], ["Ta", 0.5537, 0.7892, 0.729], ["O", 0.6872, 0.3655, 0.9632], ["O", 0.8856, 0.0379, 0.7854], ["O", 0.8594, 0.108, 0.737], ["O", 0.8322, 0.6488, 0.5999], ["O", 0.8368, 0.5808, 0.8075], ["O", 0.0695, 0.3889, 0.8612], ["O", 0.7088, 0.8015, 0.9247], ["O", 0.0958, 0.941, 0.7881], ["O", 0.4993, 0.1605, 0.7426], ["Ta", 0.9478, 0.5311, 0.7272], ["O", 0.2826, 0.0145, 0.6504], ["Ta", 0.9636, 0.5627, 0.667], ["O", 0.4363, 0.6109, 0.9304], ["Si", 0.2954, 0.6349, 0.6306], ["O", 0.3957, 0.1616, 0.5976], ["O", 0.947, 0.388, 0.6629], ["O", 0.9625, 0.9898, 0.8311], ["Si", 0.1112, 0.4694, 0.8325], ["O", 0.3243, 0.5074, 0.6408], ["O", 0.7467, 0.1142, 0.6906], ["O", 0.4914, 0.5481, 0.8841], ["O", 0.4809, 0.9788, 0.6745], ["O", 0.434, 0.3971, 0.8418], ["Si", 0.6025, 0.3054, 0.8976], ["Si", 0.8031, 0.7384, 0.9377], ["O", 0.6565, 0.8342, 0.6016], ["Ta", 0.1282, 0.9106, 0.7514], ["O", 0.6532, 0.3702, 0.6021], ["Si", 0.8199, 0.9391, 0.8116], ["O", 0.085, 0.5504, 0.7023], ["O", 0.3335, 0.4256, 0.7688], ["O", 0.1736, 0.6003, 0.6533], ["O", 0.3418, 0.9047, 0.8803], ["O", 0.5664, 0.6115, 0.7254], ["Ta", 0.3618, 0.394, 0.806], ["O", 0.8072, 0.5057, 0.644], ["Ta", 0.3838, 0.4812, 0.732], ["O", 0.2631, 0.1971, 0.8058], ["O", 0.5209, 0.937, 0.7387]]}, "definitions": "The barrier for holes is the channel's valence edge less the insulator's, and that for electrons is the insulator's conduction edge less the channel's. By our own rule, the glass's valence edge passes over one filled level for every 20 anions, which in oxides usually puts it 0.2 to 0.7 eV under the highest, and with nitrogen can put it further. Its conduction edge passes over up to as many empty levels that are spread over fewer than ten atoms.", "run_times": ["r²SCAN and HSE06 on the channel's crystal (4 atoms): 11 s on 16 vCPUs (Intel Xeon).", "melt, quench and vibrations of the glass with PET-MAD, 6 runs (107 atoms): 2,480 to 3,565 s each on 4 vCPUs (AMD EPYC).", "r²SCAN relaxation of the glass in the DFT code, 6 runs (107 atoms): 156 to 542 s each on 16 vCPUs (Intel Xeon).", "levels of the glass in the DFT code, once with HSE06 and twice with dielectric-dependent PBE0, 6 runs (107 atoms): 221 to 719 s each on 16 vCPUs (AMD EPYC, Intel Xeon).", "melt and quench of the insulator on the channel with PET-MAD, 10 runs (303 atoms): 1,310 to 4,990 s each on 16 vCPUs (AMD EPYC).", "r²SCAN relaxation of the stack in the DFT code, 10 runs (393 atoms): 398 to 1,501 s each on 16 vCPUs (AMD EPYC, Intel Xeon)."]}